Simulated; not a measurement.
{"formula": "Ta4Nb2C3P3", "space_group": "C2/c", "property": "plasma frequency and Fermi velocity", "method": {"name": "r²SCAN", "program": "The DFT code and BoltzTraP2 26.3.1", "known_error": "In our tests on 28 metals, its plasma frequencies missed the measured ones by 13% in the median and were mostly too high, most of all in the magnets Fe and FeSn, at 1.7 and 2.6 times the measured."}, "notes": ["BoltzTraP2 interpolated the bands from 11750 irreducible k-points. The sums over the Fermi surface are at 300 K, without spin–orbit coupling. The plasma frequency is Drude's, unscreened. All electrons are taken to have one mean free path λ, which isn't calculated. Correlations that make electrons heavier are left out."], "values": {"plasma_frequency_eV": 4.77, "rms_fermi_velocity_1e5_m_per_s": 6.3, "resistivity_times_mean_free_path_1e-16_ohm_m2": 14.2, "lowest_plasma_frequency_eV": 4.7, "highest_plasma_frequency_eV": 4.83, "resistivity_times_mean_free_path_along_best_axis_1e-16_ohm_m2": 14.0, "resistivity_times_mean_free_path_along_worst_axis_1e-16_ohm_m2": 14.4}, "structure": {"cell": {"a": 9.901, "b": 5.716, "c": 11.947, "beta": 106.03}, "sites": [["Ta", "8f", 0.1164, 0.0868, 0.0994], ["Ta", "8f", 0.2187, 0.0816, 0.4005], ["Nb", "8f", 0.0483, 0.4186, 0.9006], ["C", "4c", 0.25, 0.25, 0], ["C", "8f", 0.0855, 0.2435, 0.5], ["P", "4e", 0, 0.9166, 0.25], ["P", "8f", 0.1668, 0.4167, 0.2505]], "relaxed_in": "r²SCAN", "starting_structure": "a calculated one from the Open Quantum Materials Database"}, "ground_state": {"method": "r²SCAN", "program": "dft", "energy_above_hull_meV_per_atom": 26, "magnetic_order": "none"}, "notes_on_the_results": {"notes": ["The plasma frequency is 4.83 eV at 3° from c, 4.78 at 3° from the normal to the bc plane and 4.70 along b, with a root mean square of 4.77. On their own k-mesh, these sums have 0.30 states per eV and atom at the Fermi level.", "The resistivity times λ is 14.0 × 10⁻¹⁶ Ω m² at 8° from a, 14.2 along b and 14.4 at 8° from the normal to the ab plane, with a harmonic mean of 14.2."]}, "run_times": {"this_property": ["r²SCAN single point with band energies, 25 runs (24 atoms, 144 k-points): from 26 s (bands at 199 k-points) to 3.0 min (bands at 1,068 k-points) on 16 vCPUs, summing to 37 min.", "BoltzTraP2, band interpolation and Boltzmann transport, 4 runs (24 atoms, 9 bands): from 5 s (72 irreducible k-points) to 10 s (1,392 irreducible k-points) on 4 vCPUs (AMD EPYC), summing to 32 s.", "BoltzTraP2, band interpolation and Boltzmann transport, 2 runs (24 atoms, 9 bands): 42 s (3,944 irreducible k-points) and 8.0 min (11,750 irreducible k-points) on 32 vCPUs.", "Together these used 15 vCPU-hours."]}}